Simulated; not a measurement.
{"formula": "K2NaPuF6", "space_group": "P2_1/c", "property": "orbital make-up of the electronic states", "method": {"name": "r²SCAN+U (U = 1 eV on Pu), with Löwdin's projections of the states", "program": "dft", "known_error": "We haven't tested it with a U on an f shell, and without a U another choice of orbitals often changes a share by 10 to 60% of itself, and typically moves a centre by 0.1 eV, or by 0.3 for an early metal's d and 0.7 for a metal's p."}, "notes": ["The DFT code projects the states on free atoms' orbitals, made orthogonal by Löwdin's method, and our own script averages over energy, so counts and shares are approximate.", "A shell's centre is the mean energy of the middle 80% of its filled states, over all its element's atoms, and its marks are the means around their 10% and 90% points. Its count includes its share of the bonds, so a formally empty shell has one too.", "What a shell has below the lowest energy that is counted, as in the 2s bands of N, O and F, is left out, so its count can be short.", "Energies are from the valence-band top, and states are counted down to −12 eV, or −17 for K 3p. A shell may have gaps between its marks, so its centre is a mean and needn't be a level. Weight in a distant band can pull a mark far out, and the centre too.", "The U lowers the filled states of the shell that it acts on and raises the empty ones, so these figures depend on its size.", "In reality the 5f states of Pu are much changed by spin–orbit coupling and by correlation, which are left out, so their figures are only a rough guide.", "The shares of the highest filled and the lowest empty state are means over any states that are degenerate with them. Those within 0.3 eV can differ, since a flatter band nearby can outweigh that state.", "The rest of the states lies in shells that aren't named, such as most elements' outer s, or in no orbital, as between the atoms. Most metals' empty p shells aren't projected on, so their neighbours' counts and shares take in part of that weight.", "The d shell of Pu is wide enough to take in part of the neighbours' states, so its weight in the filled states can be too high.", "The remaining notes are on the crystal's structure and ground state.", "With spin–orbit coupling a gap in r²SCAN+U is usually too narrow, so it needn't be nearer the real one than the gap without.", "r²SCAN+U can choose the wrong magnetic order, or give one to a crystal that really has none."], "caution": "The crystal's structure or ground state is in some doubt; see the notes after the results.", "values": {"filled_shells": {"K 3p": {"electrons_per_atom": 6.0, "centre_eV": -13.76, "lower_mark_eV": -13.8, "upper_mark_eV": -13.7}, "Pu 6d": {"electrons_per_atom": 0.9, "centre_eV": -5.57, "lower_mark_eV": -5.9, "upper_mark_eV": -5.2}, "Pu 5f": {"electrons_per_atom": 5.2, "centre_eV": -0.4, "lower_mark_eV": -3.0, "upper_mark_eV": 0.0}, "F 2p": {"electrons_per_atom": 5.6, "centre_eV": -5.06, "lower_mark_eV": -5.8, "upper_mark_eV": -4.6}}, "shares_within_0.3_eV_of_the_valence_band_top_percent": {"Pu 5f": 95, "F 2p": 4, "the rest": 1}, "shares_within_0.3_eV_of_the_conduction_band_bottom_percent": {"Pu 5f": 93, "F 2p": 5, "the rest": 2}, "shares_of_the_highest_filled_state_percent": {"Pu 5f": 98, "F 2p": 1}, "shares_of_the_lowest_empty_state_percent": {"Pu 5f": 93, "F 2p": 5, "the rest": 2}, "other_spins_edge_below_the_valence_band_top_eV": 4.4, "other_spins_edge_above_the_conduction_band_bottom_eV": 0.61, "top_and_bottom_have_opposite_spins": false}, "structure": {"cell": {"a": 6.209, "b": 6.322, "c": 10.574, "beta": 123.73}, "sites": [["K", "4e", 0.2241, 0.0491, 0.7443], ["Na", "2a", 0, 0, 0], ["Pu", "2d", 0.5, 0, 0.5], ["F", "4e", 0.153, 0.2082, 0.4464], ["F", "4e", 0.2347, 0.7164, 0.4418], ["F", "4e", 0.3511, 0.0399, 0.2504]], "relaxed_in": "r²SCAN+U (U = 1 eV on Pu)", "starting_structure": "a calculated one from the Alexandria database"}, "ground_state": {"method": "r²SCAN+U", "program": "dft", "energy_above_hull_meV_per_atom": 50, "magnetic_order": "ferromagnetic", "kind_of_order_is_decided_in_this_method": false}, "notes_on_the_results": {"notes": ["The highest energy at which K 3p holds most of the states is −13.66 eV, and the next band begins 7.45 eV above that.", "The remaining notes are on the crystal's structure and ground state.", "The ground state's moments on plutonium are the spins alone, without the orbital moments that spin–orbit coupling brings. The real moments on plutonium, and their order, may be quite different, or they may vanish.", "The magnetic order is undecided, since the lowest states are too close to rank with confidence.", "The electrons with a U may settle in several states, and this is the lowest that a search found in this cell."]}, "run_times": {"this_property": ["r²SCAN+U single point with density of states (20 atoms, 48 k-points, 567-point k-mesh for the density of states, spin-polarised): 2.4 min on 16 vCPUs (Intel Xeon)."]}}